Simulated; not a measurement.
{"series": "desorption of a radical, as the reaction changes (crystal: GaAs; face: (001)-β2(2×4); cover of the other sites: none; other atom's group: CH₃; at a surface As atom at the trench's edge)", "what_changes": "the reaction", "about": "These values are gathered from the members' own records, and the series may have further members that aren't given here. A pair of members is compared in the methods that have both. The methods disagree on it if two put it in opposite orders, each by more than any stated margin, and it's otherwise too close to tell if one is within that margin. Signs are counted likewise. A percentage is null where the mean size is within the margin. Agreement between methods doesn't show that they're right.", "quantities": [{"quantity": "the desorption energy, in eV", "methods_and_checks": ["Plane-wave PAW DFT on slabs in the DFT code, with no zero-point terms. A learned potential proposed the structures, r²SCAN+rVV10 converged them, and any other method is a single point on those. Too few measurements were found to check this sort of step. Against the measured barrier to methyl's desorption from GaAs(001), whose face and coverage needn't be ours, r²SCAN+rVV10 was 0.37 eV too low (19% of its size). On the same structures the error was 0.26 eV (13%) in HSE06-D3(BJ), 0.36 eV (18%) in rev-vdW-DF2, 0.74 eV (38%) in RPBE. RPBE has no dispersion term, so can put a state that dispersion binds, as it does a large adsorbed molecule, far too high. The methods' agreement is therefore also counted without it."], "members": [{"member": "Al(CH₃)₂* → AlCH₃* + CH₃(g)", "note": "Its own record lists a doubt.", "r²SCAN+rVV10": 3.19, "HSE06-D3(BJ)": 3.41, "rev-vdW-DF2": 3.17, "RPBE": 2.78}, {"member": "Ga(CH₃)₂* → GaCH₃* + CH₃(g)", "note": "Its own record lists a doubt.", "r²SCAN+rVV10": 2.95, "HSE06-D3(BJ)": 3.14, "rev-vdW-DF2": 2.94, "RPBE": 2.6}, {"member": "In(CH₃)₂* → InCH₃* + CH₃(g)", "note": "Its own record lists a doubt.", "r²SCAN+rVV10": 2.52, "HSE06-D3(BJ)": 2.71, "rev-vdW-DF2": 2.54, "RPBE": 2.2}], "agreement": {"margin": 0.03, "all methods but RPBE": {"on_each_member's_sign": {"agree": 3, "disagree": 0}, "on_each_pair's_order": {"agree": 3, "disagree": 0}}, "all methods": {"on_each_member's_sign": {"agree": 3, "disagree": 0}, "on_each_pair's_order": {"agree": 3, "disagree": 0}}, "HSE06-D3(BJ) against r²SCAN+rVV10": {"on_each_member's_sign": {"agree": 3, "disagree": 0}, "on_each_pair's_order": {"agree": 3, "disagree": 0}, "mean_difference": 0.2, "mean_absolute_difference_as_percent_of_the_mean_size": 6.9, "mean_absolute_difference_in_changes_between_members_as_percent_of_their_mean_size": 4.5}, "rev-vdW-DF2 against r²SCAN+rVV10": {"on_each_member's_sign": {"agree": 3, "disagree": 0}, "on_each_pair's_order": {"agree": 3, "disagree": 0}, "mean_difference": -0.00333, "mean_absolute_difference_as_percent_of_the_mean_size": 0.6, "mean_absolute_difference_in_changes_between_members_as_percent_of_their_mean_size": 6.0}, "RPBE against r²SCAN+rVV10": {"on_each_member's_sign": {"agree": 3, "disagree": 0}, "on_each_pair's_order": {"agree": 3, "disagree": 0}, "mean_difference": -0.36, "mean_absolute_difference_as_percent_of_the_mean_size": 12.5, "mean_absolute_difference_in_changes_between_members_as_percent_of_their_mean_size": 13.4}}}]}